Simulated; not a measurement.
{"fragment": "H", "formula": "H", "covered_by": "Ta*, 22 in the cell, or 15.8 a nm²", "face": "Al₃Ta(110)", "about": "Part of a network of reactions for the thermal atomic layer deposition of Al3Ta on itself. The slab was cut from the crystal at rev-vdW-DF2's lattice (a = 3.846, c = 8.550 Å), and is 8.1 Å thick, with its lowest 57% of atoms held and Al outermost. In rev-vdW-DF2 it had the lowest surface energy of 23 endings of 9 low-index faces that aren't polar, each in its smallest cell, at chemical potentials midway between those of the film's equilibria with its two neighbouring solids. In rev-vdW-DF2's tests of this slab with Cl, CO and an adatom, a finer k-mesh than the energies' moved an energy of adsorption by up to 0.01 eV (0.7%), a wider cell (where the site was the same) by 0.01 eV (0.6%), and more held layers by 0.04 eV (2.3%), where the percentages are of those energies' mean size.", "method": "Plane-wave PAW DFT in our DFT code. rev-vdW-DF2 made the structures and vibrations, from starts that learned potentials proposed, and r²SCAN+rVV10, optB88-vdW and RPBE are single points on those structures. optB88-vdW is close kin to rev-vdW-DF2, so their agreement shows little. RPBE has no dispersion, so it binds large fragments too weakly, to the slab and to each other. A star marks what is adsorbed. Energies are electronic, with no zero-point energy unless they say so. PET-MAD ran with D3 dispersion. The slab is Al66Ta18, with its lowest 48 atoms held, in a cell of 1.40 nm² by 25 Å, with a dipole correction. Its k-mesh is 2×2 shifted for structures and 3×3 for energies, which are extrapolated from a Gaussian smearing of 0.2 eV. Each energy had a search for lower electronic states. rev-vdW-DF2's also tested for a magnet, and the other methods have spin only where it found one. In a bond or a structure the slab's atoms are marked (s) and the layer's (l), and z is from the slab's highest atom under the layer alone. Atoms count as bonded within 1.22 times the sum of their covalent radii plus 0.1 Å, and hollows of different stacking aren't told apart. Wavenumbers are with the slab held still, so by the reduced mass the stretch of a bond to one of its atoms is too low, by up to about half where that atom is much the lighter. The layer is held still too, so the stretch of a heavy atom's bond to one of its light atoms can be several times too low. The layer serves as the surface. Its atoms stay near their places in the lowest arrangement found in which all touch the slab, and none of the slab's moves by over about 1.8 Å. Each energy is taken against that layer alone. Whatever the equation names is added to the whole layer. Whether such a layer would form, or last at a process's temperature, isn't tested here.", "the_layer_alone_in_rev-vdW-DF2": {"copies_by_their_bonds": {"Ta to 1 Al": 10, "Ta to 5 Al": 6, "Ta to 4 Al and 1 Ta": 6}, "contacts_of_bonding_length_between_copies": {"Ta–Ta": 61}}, "known_errors": ["Against 9 binding energies of H, O and small molecules on Ru, Rh and Ir, derived from measurements, the mean absolute error was 0.33 eV (29% of the mean size) in rev-vdW-DF2, 0.49 (43%) in r²SCAN+rVV10, 0.33 (29%) in optB88-vdW and 0.29 (25%) in RPBE. In rev-vdW-DF2, all of them were too strong. RPBE's error is mostly that of NH₃ and two alkanes, which it binds too weakly or not at all. In rev-vdW-DF2, 7 differences between them of over 0.2 eV (0.61 on average) were 25% off, and 100% had the right sign. So rev-vdW-DF2 missed our pass mark (0.2 eV and 25%, with differences under 50% off and 85% right in sign). Trends between faces are barely tested. No measured case had a halogen, a precursor or a large ligand, or was on Mo or a compound.", "That check is of clean faces. Among spectators only two values were checked, water's binding among O on Ru and CO's barrier to burning among O on Rh (with 0.44 of a layer, against the measured 0.5), and the mean absolute error was 0.18 eV (20% of the mean size) in rev-vdW-DF2, 0.33 (37%) in r²SCAN+rVV10, 0.18 (21%) in optB88-vdW and 0.27 (30%) in RPBE. These are too few for a pass.", "A lower arrangement may exist. A fragment that is no step's reactant has seldom had such a start.", "Of 161 random states and tops on covered faces, a search twice as long from another seed found one lower by over 0.1 eV for 29 (18%), by 1.12 eV at most, and only a higher one for 25. It found one for 1 of the 2 that had none.", "In 14 random cases with no spin in the narrower cells, VASP's r²SCAN+rVV10 gave the saddles' heights over their two ends within 0.008 eV of this program's on average (1.0% of their mean size), and 0.04 eV at worst."], "search": "The learned potential PET-MAD relaxed 32 starts. Another learned potential relaxed the lowest again, with more starts. DFT relaxed 4 of the proposed structures.", "reaction": "0.5 H2(g) → H*", "its_energy_eV": {"covered": {"rev-vdW-DF2": -1.11, "r²SCAN+rVV10": -1.27, "optB88-vdW": -1.1, "RPBE": -1.05, "range": "0.22 eV, 19% of their mean size (0.17 eV without RPBE)", "signs": "agree"}, "clean": {"rev-vdW-DF2": 0.06, "r²SCAN+rVV10": 0.05, "optB88-vdW": 0.05, "RPBE": 0.14}}, "rise_from_the_clean_face_eV": {"rev-vdW-DF2": -1.17, "r²SCAN+rVV10": -1.32, "optB88-vdW": -1.15, "RPBE": -1.19, "range": "0.17 eV, 14% of their mean size (0.17 eV without RPBE)", "signs": "agree"}, "in_rev-vdW-DF2": {"bonded": "H to 2 Ta", "bonded_on_the_clean_face": "H to 2 Al", "bonds_to_the_slab_Å": {"H1–Ta(l)": [1.97, 1.97]}, "bader_charge_e": -0.56, "work_function_eV": {"the_layer_alone": 4.0, "with_it": 4.08}, "wavenumbers_cm-1": "530 1099 1268", "structure_Å": "H1 0.00 0.00 4.23; Ta(l) -1.35 0.11 2.80; Ta(l) 1.33 0.02 2.79"}, "run_times": ["a search for a fragment's layers with the learned potential PET-MAD (114 atoms): 4,065 s on 16 vCPUs (AMD EPYC).", "anneals by molecular dynamics, and relaxations with a learned potential, and not DFT (106 atoms): 94 s on one shared H100.", "relaxations with a learned potential, and not DFT, 2 runs (106 to 107 atoms): 1 to 4 s each on one shared H100.", "rev-vdW-DF2 relaxation of a slab in our DFT code, 8 runs (106 to 107 atoms): 365 to 776 s each on 16 vCPUs (AMD EPYC).", "rev-vdW-DF2 single point on a slab in our DFT code, with a search for lower electronic states, 3 runs (106 to 107 atoms): 127 to 649 s each on 16 vCPUs (AMD EPYC, Intel Xeon).", "a search for a fragment's poses with the learned potential PET-MAD (107 atoms): 74 s on 16 vCPUs (AMD EPYC).", "r²SCAN+rVV10 single point on a slab in our DFT code, with a search for lower electronic states, 2 runs (106 to 107 atoms): 257 to 377 s each on 16 vCPUs (AMD EPYC).", "optB88-vdW single point on a slab in our DFT code, with a search for lower electronic states, 2 runs (106 to 107 atoms): 144 to 170 s each on 16 vCPUs (AMD EPYC, Intel Xeon).", "RPBE single point on a slab in our DFT code, with a search for lower electronic states, 2 runs (106 to 107 atoms): 93 to 132 s each on 16 vCPUs (AMD EPYC).", "rev-vdW-DF2 force constants of an adsorbate by finite differences in our DFT code (107 atoms): 139 s on 16 vCPUs (AMD EPYC)."]}